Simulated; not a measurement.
{"formula": "LaGaGe", "space_group": "Cc", "property": "plasma frequency and Fermi velocity", "method": {"name": "r²SCAN", "program": "The DFT code and BoltzTraP2 26.3.1", "known_error": "In our tests on 28 metals, its plasma frequencies missed the measured ones by 13% in the median and were mostly too high, most of all in the magnets Fe and FeSn, at 1.7 and 2.6 times the measured."}, "notes": ["BoltzTraP2 interpolated the bands from 9048 irreducible k-points. The sums over the Fermi surface are at 300 K, without spin–orbit coupling. The plasma frequency is Drude's, unscreened. All electrons are taken to have one mean free path λ, which isn't calculated. Correlations that make electrons heavier are left out."], "structure": {"cell": {"a": 6.216, "b": 6.202, "c": 7.902, "beta": 112.73}, "sites": [["La", "4a", 0, 0.1209, 0], ["Ga", "4a", 0.1037, 0.3998, 0.6653], ["Ge", "4a", 0.3995, 0.1149, 0.831]], "relaxed_in": "r²SCAN", "starting_structure": "a calculated one from the Alexandria database"}, "values": {"plasma_frequency_eV": 2.07, "rms_fermi_velocity_1e5_m_per_s": 4.56, "resistivity_times_mean_free_path_1e-16_ohm_m2": 56.5, "lowest_plasma_frequency_eV": 1.97, "highest_plasma_frequency_eV": 2.17, "resistivity_times_mean_free_path_along_best_axis_1e-16_ohm_m2": 51.8, "resistivity_times_mean_free_path_along_worst_axis_1e-16_ohm_m2": 63.3}, "ground_state": {"method": "r²SCAN", "program": "dft", "energy_above_hull_meV_per_atom": 8, "magnetic_order": "none"}, "notes_on_the_results": {"notes": ["The plasma frequency is 2.17 eV at 17° from [101], 2.07 along b and 1.97 at 2° from [10−1], with a root mean square of 2.07. On their own k-mesh, these sums have 0.19 states per eV and atom at the Fermi level.", "The resistivity times λ is 51.8 × 10⁻¹⁶ Ω m² at 10° from [101], 55.5 along b and 63.3 at 5° from [10−1], with a harmonic mean of 56.5.", "The remaining notes are on the crystal's structure and ground state.", "The crystal lies 8 meV per atom above another structure of this formula, one from Alexandria in space group P3m1."]}, "run_times": {"this_property": ["r²SCAN single point with band energies, 11 runs (6 atoms, 405 k-points): from 16 s (bands at 164 k-points) to 80 s (bands at 3,016 k-points) on 16 vCPUs (Intel Xeon), summing to 8.3 min.", "BoltzTraP2, band interpolation and Boltzmann transport, 4 runs (6 atoms, 4 bands): from 3 s (164 irreducible k-points) to 53 s (3,094 irreducible k-points) on 4 vCPUs (AMD EPYC), summing to 65 s.", "BoltzTraP2, band interpolation and Boltzmann transport (6 atoms, 4 bands, 9,048 irreducible k-points): 3.6 min on 32 vCPUs (AMD EPYC).", "Together these used 4.2 vCPU-hours."]}}